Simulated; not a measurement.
{"formula": "C7H7CaNO6", "space_group": "C2/c", "property": "Seebeck coefficient against doping and temperature", "of": {"carriers": "holes"}, "method": {"name": "Boltzmann equation at a constant relaxation time, on HSE06's bands with spin–orbit coupling, as our own script fitted them to its levels and r²SCAN's", "program": "The DFT code and BoltzTraP2 26.3.1", "known_error": "In our only tests with gaps over 1 eV in r²SCAN, on three oxides and TiCoSb, whose gaps reach 2.2 eV, it fell short of all 14 measured coefficients, typically by a third."}, "notes": ["BoltzTraP2 interpolated the bands from 268 k-points that symmetry leaves distinct, and misses further points near the edges by about 2 meV.", "Each mass is that of one parabolic band with as many holes and the same conductivity or Seebeck coefficient.", "The values without an axis are for grains of all orientations side by side. In so low a symmetry the axes are the conductivity's principal ones, which are found anew at each doping and temperature.", "While one sign of carrier conducts, the coefficient depends on how the relaxation time changes with energy, and not on its length. The second set of values has scattering in proportion to the density of states, which in doped crystals missed measurements by more, nearly always falling short, and sometimes had the wrong sign.", "Doping only moves the Fermi level in the static crystal's bands, which is crude at 10²¹ per cm³. Phonon drag and polarons are left out, and whether the crystal can be so doped or so heated isn't calculated.", "The remaining notes are on the crystal's structure and ground state.", "The gap in r²SCAN+rVV10 is typically 20 to 30% too narrow, by our tests."], "caution": "Some of these results are doubtful; see the notes after them.", "values": {"seebeck_coefficient_microvolt_per_K": null}, "structure": {"cell": {"a": 10.224, "b": 12.604, "c": 7.235, "beta": 107.01}, "sites": [["Ca", "4e", 0, 0.1556, 0.25], ["C", "4e", 0, 0.5749, 0.25], ["C", "8f", 0.1075, 0.4084, 0.2322], ["C", "8f", 0.1146, 0.4813, 0.7382], ["C", "8f", 0.2446, 0.4286, 0.7324], ["O", "8f", 0.0657, 0.1745, 0.5824], ["O", "8f", 0.1553, 0.0128, 0.2698], ["O", "8f", 0.248, 0.1713, 0.2683], ["N", "4e", 0, 0.3537, 0.25], ["H", "4e", 0, 0.661, 0.25], ["H", "8f", 0.0951, 0.1115, 0.6629], ["H", "8f", 0.1281, 0.2321, 0.6432], ["H", "8f", 0.1913, 0.3622, 0.2118]], "relaxed_in": "r²SCAN+rVV10", "starting_structure": "a measured one from the Crystallography Open Database"}, "ground_state": {"method": "r²SCAN+rVV10", "program": "dft", "energy_above_hull_meV_per_atom": 149, "magnetic_order": "none"}, "notes_on_the_results": {"notes": ["The fit to HSE06's levels misses by more than our check allows. So the figures are only a guide, and aren't counted as this crystal's values.", "The bands are r²SCAN's, corrected by a fit to HSE06's own levels at 60 k-points. Near the edges the fit misses a point that is left out of it by about 33 meV, on average.", "The bands have a gap of 5.00 eV, against a gap of 3.90 eV in r²SCAN with spin–orbit coupling.", "Within 0.3 eV of their top, the valence bands have maxima at a point near k = (0.21, 0.71, −0.52) (4 valleys) and at a point near k = (0.71, 0, −0.48) (2 valleys, 0.22 eV lower). Here k is in the reciprocal axes of the conventional cell. Near the valence band's top the fit misses one of HSE06's own levels by 109 meV, so a valley there may be only the fit's, and the holes' masses and coefficients may be well off. Valleys with a barrier of under 15 meV between them count as one.", "The highest power factor is sought among the dopings of 10¹⁷ to 10²¹ per cm³ that give the coefficient the carriers' own sign, and leave the Fermi level within 0.5 eV of the gap. At 900 K it is still rising at one of those limits.", "The remaining notes are on the crystal's structure and ground state.", "Its volume ends 5% smaller than in the measured structure from which it began. The calculation leaves out thermal and zero-point expansion.", "The crystal's relaxation began in space group Cc with 44 atoms in the primitive cell, and ended within 0.03 Å of the higher symmetry of space group C2/c."]}, "run_times": {"this_property": ["r²SCAN single point (44 atoms, 24 k-points): 23 s on 4 vCPUs (AMD EPYC).", "r²SCAN single point (44 atoms, 96 k-points): 23 s on 16 vCPUs (AMD EPYC).", "r²SCAN single point with band energies, 3 runs (44 atoms, 24 k-points): from 12 s (bands at 10 k-points) to 27 s (bands at 61 k-points) on 16 vCPUs (AMD EPYC), summing to 58 s.", "r²SCAN+SOC single point with band energies, 7 runs (44 atoms, 24 k-points): from 38 s (bands at 6 k-points) to 3.6 min (bands at 59 k-points) on 16 vCPUs, summing to 14 min.", "Gaussian-process model of a hybrid's correction to the bands, 5 runs: 1 to 3 s each on 4 vCPUs (AMD EPYC), summing to 9 s.", "HSE06+SOC single point with band energies, 8 runs (44 atoms, 12 k-points, light settings): from 2.5 min to 4.5 min (both of those: bands at 6 k-points) on 32 vCPUs, summing to 26 min.", "BoltzTraP2, band interpolation and Boltzmann transport (44 atoms, 22 bands, 268 irreducible k-points): 4 s on 4 vCPUs (AMD EPYC).", "BoltzTraP2, band interpolation and search for valleys (44 atoms, 22 bands, 268 irreducible k-points): 2 s on 4 vCPUs (AMD EPYC).", "Together these used 18 vCPU-hours."]}}